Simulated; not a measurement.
{"formula": "La2Mg4CoCu", "space_group": "Amm2", "property": "magnetic ground state among collinear orders", "method": {"name": "r²SCAN", "program": "dft", "known_error": "On metals of V to Ni other than oxides and halides in our tests, it told rightly whether a magnet has a net moment or is an antiferromagnet in 82 of 96, made strong magnets' net moments 14% too large on average, and gave moments to 13 of 22 that have no magnetic order. Its competing phases and elements may have used any of our builds. Put on one zero, their energies agreed within 0.13 meV per atom in nine of ten, but about one magnetic run in fifty ended in another state."}, "notes": ["The moments are spins alone, and a site's is that within a sphere whose radius is about 0.4 of its atom's shortest bond.", "A label such as La1 counts that element's sites, in the structure's order.", "r²SCAN puts the magnetic metals Cr, Fe and Co too low in energy beside many of their compounds, so one that has been made can seem unstable, most of all where that element is among its competing phases.", "Plain r²SCAN's moments in the antiferromagnetic metals that we tested were about right where the measured ones are large, but 1 to 2 μB too high where those are about 2 μB or less. Plain r²SCAN also gives moments, small or large, to many metals that have no magnetic order."], "caution": "Some of these results are doubtful; see the notes after them.", "structure": {"cell": {"a": 8.03, "b": 4.525, "c": 10.111}, "sites": [["La", "2a", 0, 0, 0], ["La", "2b", 0.5, 0, 0.0912], ["Mg", "4c", 0.1925, 0, 0.6964], ["Mg", "4c", 0.2983, 0, 0.3784], ["Co", "2a", 0, 0, 0.2247], ["Cu", "2b", 0.5, 0, 0.8067]], "relaxed_in": "r²SCAN", "starting_structure": "a calculated one from the Open Quantum Materials Database"}, "values": {"magnetic_order": "antiferromagnetic", "kind_of_order_is_decided_in_this_method": true, "net_moment_μB_per_formula_unit": 0.0, "site_moments_μB": {"La1": [0.03, -0.03], "Co": [0.6, -0.6]}, "list_of_orders": [{"order": "the ground state's order (spins opposed in all of the Co–Co pairs at 4.54 Å and all at 7.98 Å)", "energy_meV_per_magnetic_atom": -2.8}, {"order": "spins opposed in all of the Co–Co pairs at 4.54 Å and none at 7.98 Å (0.4 μB on Co)", "energy_meV_per_magnetic_atom": -1.7}, {"order": "spins opposed in all of the Co–Co pairs at 4.54 Å and half at 7.98 Å (0.3 μB on Co)", "energy_meV_per_magnetic_atom": -0.9}, {"order": "no moments", "energy_meV_per_magnetic_atom": 0}]}, "ground_state": {"method": "r²SCAN", "program": "dft", "energy_above_hull_meV_per_atom": 53}, "notes_on_the_results": {"notes": ["By their coarse meshes of k-points, the list's energies can be several meV off.", "Spins are opposed in all of the Co–Co pairs at 4.52 Å and in half at 5.54 Å. The spins form alternating (111) layers, 3.7 Å apart. Only some starts reach its moments, and DFT often gives such a metal moments that the real one lacks, so this one's may not be real.", "This is the lowest state found from ten collinear starts. The list's distances and energies, per Co, are from rougher runs with fewer k-points, on the structure relaxed from parallel spins. With the two compared states relaxed and with the full k-points, this state lies 4.1 meV per Co below the state without moments."]}}